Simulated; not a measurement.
{"material": "amorphous Ge₂₇Si₅Se₄₇Te₂₁", "nominal_atomic_percent": {"Ge": 27.0, "Se": 47.0, "Si": 5.0, "Te": 21.0}, "how_its_cells_were_made": "A learned potential (a NEP) cooled 6 melts of about 100 atoms (starting temperature 1200 K) at 0.7 K/ps, under 0.3 GPa, and another, PET-MAD, annealed them. VASP, in r²SCAN+rVV10 without spin, then relaxed each glass's atoms and volume at 0 K. The melts were cooled under a load, which was chosen to bring six trial glasses near their measured densities. So fast a quench leaves more disorder than a real glass has, and the composition may really crystallise or unmix.", "cells": 6, "density": {"method": "The volume that VASP's r²SCAN+rVV10 gave after the learned potential's quench.", "known_error": "It was about 4% under the measured density in 32 chalcogenide glasses and films.", "g_per_cm3": 4.38}, "thermal_conductivity": {"method": "Calculated by the harmonic theory of Allen and Feldman, in r²SCAN+rVV10 without spin, by our plane-wave PAW DFT code. That relaxed each cell's atoms again at its volume, to 0.003 eV/Å, and found its force constants by perturbation theory, at 300 eV and Γ. They were interpolated to 4×4×4 wavevectors, with the long-ranged forces of the Born charges. A mode's diffusivity sums its couplings to the others by the heat flux, and we gave that sum's delta function a Gaussian's standard deviation of 0.38 to 0.39 meV, which is four spacings of the lower half of the modes. The modes have Bose–Einstein statistics, and the structure is frozen at every temperature. Anharmonicity, the long free paths of sound waves, any electrons' heat and a film's interfaces are left out.", "known_error": "It usually reads low, and it failed its check on changes. For about 35 chalcogenide glasses and films at room temperature, it gave a median of about 0.75 of the measured value, and 0.6 to 1.15 for eight in ten. Most bulk selenides read about 0.7, as did Ge₂Sb₂Te₅, the best-measured film, while one laboratory's films and two Te-rich glasses mostly read high. It followed the changes among bulk Ge–Ga–Se glasses, but among like tellurides it did worse than assuming none. Other temperatures are unchecked, and many such glasses soften or crystallise below 600 K.", "numerical_tests": "In tests on about ten chalcogenide cells, another k-point moved the value at 300 K by up to 4%, and the recommended 500 eV by about 1% at most. Leaving out the Born charges' forces lowered it by 2 to 6%. VASP's force constants, with our own sum, gave 7% more in one cell. Twice the atoms moved GeSe₂'s by −1 ± 3%.", "cautions": ["Some of these results are doubtful; see the notes after them."], "at_300_k_w_per_m_k": 0.135, "its_standard_error_over_the_cells": 0.002, "by_cell_at_300_k_w_per_m_k": {"1": 0.135, "2": 0.132, "3": 0.138, "4": 0.144, "5": 0.126, "6": 0.137}, "thermal_diffusivity_at_300_k_mm2_per_s": 0.112, "by_temperature_w_per_m_k": {"100 K": 0.123, "150 K": 0.13, "200 K": 0.133, "250 K": 0.134, "300 K": 0.135, "400 K": 0.136, "500 K": 0.137, "600 K": 0.137}, "notes_on_the_results": {"cautions": ["In cells 1 and 4, some interpolated modes away from Γ are imaginary, and are left out."]}}, "minimum_thermal_conductivity": {"method": "Cahill and Pohl's formula, for comparison, with the speeds of sound from Voigt's averages of VASP's r²SCAN+rVV10 elastic constants. For those a learned potential proposed how the ions follow a strain.", "known_error": "It reads high. For about 35 chalcogenides, the value at 300 K was a median 1.3 times the measured one, and 1.1 to 2.1 for eight in ten. Such cells' Young's moduli average about 14% under the measured ones, so the speeds are probably a little low.", "longitudinal_and_transverse_speeds_km_per_s": [2.21, 1.22], "at_300_k_w_per_m_k": 0.25, "at_high_temperature_w_per_m_k": 0.26}, "thermodynamics": {"method": "Our harmonic sums over the same r²SCAN+rVV10 modes of our DFT code, at constant volume.", "known_error": "They weren't checked against measurements. They leave out anharmonicity, expansion, the glass transition and the configurational entropy.", "heat_capacity_j_per_g_k": {"100 K": 0.201, "150 K": 0.239, "200 K": 0.259, "250 K": 0.27, "300 K": 0.276, "400 K": 0.284, "500 K": 0.287, "600 K": 0.289}, "vibrational_entropy_at_300_k_j_per_k_and_mole_of_atoms": 41.1, "zero_point_energy_mev_per_atom": 28.0}, "vibrations": {"method": "Our sums over the same harmonic r²SCAN+rVV10 modes and Allen–Feldman diffusivities of our DFT code, with the cells pooled. A participation ratio is 1 where all atoms share a mode's energy equally.", "known_error": "They weren't checked against measurements. In four cells of various glasses, VASP's wavenumbers agreed within about 5 cm⁻¹ (root mean square). So small a cell describes the lowest band poorly, and overstates a localised mode's participation ratio.", "columns": ["per cent of the modes", "their mean diffusivity in mm²/s", "per cent of the conductivity at 300 K", "their mean participation ratio at Γ", "per cent of the infrared intensity at Γ, by the Born charges of every cell"], "by_wavenumber_per_cm": {"0 to 50": [16.5, 0.294, 46.2, 0.4, 1.5], "50 to 100": [27.6, 0.147, 38.3, 0.42, 6.3], "100 to 150": [13.5, 0.063, 7.9, 0.28, 5.5], "150 to 200": [9.9, 0.016, 1.4, 0.12, 8.1], "200 to 250": [12.2, 0.023, 2.5, 0.11, 25.5], "250 to 300": [12.6, 0.031, 3.2, 0.13, 24.0], "300 to 350": [2.9, 0.009, 0.2, 0.06, 4.4], "350 to 400": [1.1, 0.009, 0.1, 0.02, 6.8], "400 to 450": [2.6, 0.008, 0.1, 0.02, 14.0], "450 to 500": [1.0, 0.005, 0.0, 0.03, 4.0]}}, "dielectric_response": {"method": "Perturbation theory in r²SCAN+rVV10 by our DFT code, on one shifted k-point, with the ions' part from the harmonic modes at Γ. One soft mode can dominate that part in a cell, so these are medians over every cell.", "known_error": "These weren't checked against measurements, and defect levels in a quenched cell's gap can inflate them. In 99 chalcogenide cells the electronic constant was a median 6% above that of a method in VASP, and the static one 9%. In cells 1 and 4, the program warned that the k-points may be too few for this response.", "electronic_dielectric_constant": 7.56, "static_dielectric_constant": 11.9, "mean_born_charges_e": {"Ge": 2.25, "Se": -1.41, "Si": 2.39, "Te": -0.42}}, "run_times": ["r²SCAN+rVV10 relaxation, perturbation theory with a field and Allen–Feldman sums in our DFT code, 6 runs (100 atoms): 1,074 to 1,317 s each on 16 vCPUs (AMD EPYC)."]}